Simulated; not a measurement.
{"material": "amorphous SiO₂/largely crystalline HfO₂ with an oxide layer of Ho, at 10.9×10¹⁴ cations/cm²", "family": "thinner and thicker dipole layers between amorphous silica and largely crystalline hafnia", "design": {"dopant": "Ho", "codopant": null, "share": 50, "cations": 12}, "added_cations_1e14_per_cm2": {"Ho": 10.88}, "method": "Learned potentials made this structure. NEP89 quenched the two films, and PET-MAD relaxed them, and then, with every mass set to 25 u, melted the middle of the stack at 5000 K, held it at 3200 K for 4.5 ps, cooled it to 1400 K in 9 ps and then to 100 K, and relaxed it. r²SCAN in our DFT code at 500 eV (PAW, Γ point, dipole correction) then relaxed it for up to 12 steps, towards 0.12 eV/Å. Atoms tagged 0 stayed where the potentials put them, and those tagged 2 moved as one body. The undoped stacks' and crystalline oxides' values were calculated beforehand in our DFT code, with the same PAW files. A threshold shift is the vacuum step of a blank, which is the same stack with a layer of HfO₂, less this stack's. The learned potential is poor for open 4f shells, so it melted Y in place of Ho, and only the DFT relaxation tells the two apart. There Ho is trivalent, with its 4f electrons held in the core, so their levels are left out of the gap. The blank's layer has as many cations as this one. What HSE06 adds to the blank is taken from a blank with eight. No cell was tested for whether bonds still join the silica to the hafnia.", "check_against_measurements": "At this dose the method failed its check. With La, Al and Y, mean shifts from the blank were 0.37 V off, where predicting no shift gives 0.29, though the three came out in the measured order. From the stack with no layer, which wasn't the check's zero, they were 0.20 V off. The measured values were interpolated or scaled from other doses, and the other elements and quantities are unchecked at this one. No measured shift was compared for Ho.", "limits": "There is no silicon channel, gate metal or fixed charge, and the layer was put at the interface by hand. The potentials have no explicit long-range electrostatics. PET-MAD's energies favour large dipoles more than r²SCAN's do, so it probably exaggerates differences between layers. The slab's free faces can set its gap. The melt's height is fixed by an assumed volume for each oxide, which the added thickness mostly repeats.", "note": "This is one small glass. Its step scatters from glass to glass by 0.6 to 1.2 V, depending on the layer, so only the mean of many is a prediction. A state's shares are as our DFT code divides it among the atoms, and another division would give other shares.", "caution": "Some of these results are doubtful; see the notes after them.", "zero_of_the_shifts": "The blank only adds HfO₂ to HfO₂, which should shift nothing, yet its vacuum step lies 0.41 ± 0.05 V from that of the stack with no layer, for an unknown cause. So the zero of these shifts is unsure by about that much, and those from the blank were mostly more negative than the measured ones.", "threshold_shift_of_all_cells_V": {"mean": -0.715, "standard_error": 0.075, "cells": 128, "mean_from_the_stack_with_no_layer": -0.305}, "r2SCAN": {"vacuum_step_hafnia_less_silica_eV": -1.114, "slab_gap_eV": 4.172, "highest_filled_state_shares": {"O": 0.95, "Si": 0.0, "Hf": 0.02, "Ho": 0.03}, "lowest_empty_state_shares": {"O": 0.39, "Si": 0.0, "Hf": 0.6, "Ho": 0.01}, "threshold_shift_V": -0.662, "largest_force_left_eV_per_angstrom": 0.337, "dopants": {"Ho": {"effective_coordination_number": 5.11, "oxygen_bond_angstrom": 2.249, "share_of_its_oxygens_on_Si": 0.42, "share_of_its_oxygens_on_Hf": 0.44}}, "Si_O_Si_bridges": 41, "oxygens_on_one_Si": 14, "O_O_bonds": 0}, "structure_from_the_learned_potentials": {"cell_angstrom": [10.5, 10.5, 30.0], "elements": "O Si O Si O O O O O O Si O Si O O O O Si O Si O O O Si O O Si O O O O Si Si Si O O Si O Si O O O O O O O Si Si Si O Si O Si Si O Si O O O O Si O Si Si O O O O O O Si O O Hf O O O O O O O Hf O O Hf O O Hf Hf Hf Hf O O O O O Hf O O O O O Hf O Hf Hf Hf O Hf O Hf Hf O O O Hf O Hf Hf O O O O Hf O O O O O O Hf O O Hf O O Hf O O Hf Hf O O O O Ho O Ho O O O Ho O O O O Ho Ho O Ho O O O Ho Ho Ho O O O Ho Ho O O Ho", "tags": "100011000101101101011011100110011111000111001110001001111000010000000100112112122211122211122211212112212121122112112112212212222112221121122211111111111111111111111111111111", "positions_angstrom": [[3.964, 2.197, 12.129], [8.499, 0.38, 6.314], [6.005, 5.307, 7.906], [9.253, 5.872, 6.849], [5.796, 4.778, 11.986], [7.004, 3.832, 9.87], [2.183, 1.842, 8.094], [8.112, 10.235, 7.757], [0.698, 2.908, 6.174], [6.319, 8.817, 9.0], [9.8, 2.844, 7.021], [10.032, 5.772, 10.457], [0.973, 1.632, 9.189], [5.594, 0.103, 7.287], [3.078, 0.175, 10.982], [9.162, 10.175, 11.918], [1.512, 9.627, 7.763], [6.389, 7.817, 10.251], [10.091, 1.973, 8.358], [9.163, 6.92, 9.712], [4.48, 4.306, 9.744], [7.318, 10.379, 5.302], [6.481, 0.83, 9.734], [4.584, 5.374, 11.014], [6.728, 8.827, 11.527], [7.854, 5.862, 6.016], [1.434, 7.113, 5.999], [8.988, 2.308, 15.128], [2.718, 8.395, 9.738], [1.994, 0.681, 5.734], [9.397, 4.352, 7.387], [10.332, 9.613, 10.858], [7.588, 2.73, 15.936], [2.553, 1.653, 11.595], [0.113, 6.394, 12.984], [5.12, 6.847, 10.471], [5.011, 2.874, 6.099], [5.503, 6.865, 5.798], [4.252, 7.87, 5.806], [7.643, 6.798, 10.221], [3.463, 8.412, 12.372], [0.383, 0.292, 9.941], [9.069, 6.907, 8.112], [4.816, 9.271, 5.09], [9.677, 8.412, 10.055], [1.077, 9.057, 11.74], [7.196, 4.095, 11.507], [2.5, 8.381, 8.155], [2.096, 2.129, 6.49], [8.59, 2.023, 6.291], [2.673, 9.109, 11.206], [5.71, 4.23, 5.518], [5.738, 3.947, 8.782], [9.957, 5.25, 12.035], [8.267, 5.159, 12.263], [7.81, 9.387, 12.595], [10.396, 3.752, 12.371], [1.685, 7.072, 7.619], [0.053, 6.23, 5.881], [9.991, 10.393, 6.008], [1.025, 9.971, 6.233], [3.248, 5.481, 11.834], [6.66, 10.376, 8.469], [6.28, 5.552, 6.305], [3.852, 8.416, 7.273], [5.303, 1.534, 5.217], [3.381, 3.003, 6.065], [5.571, 2.79, 7.643], [1.128, 8.597, 5.404], [0.122, 0.211, 14.935], [5.718, 0.02, 5.664], [2.946, 6.941, 5.314], [2.793, 5.12, 19.197], [6.241, 1.308, 20.777], [6.325, 9.185, 23.09], [8.053, 5.76, 21.026], [6.121, 0.262, 18.98], [6.322, 3.938, 23.091], [7.975, 8.8, 17.245], [8.075, 3.612, 24.902], [8.074, 8.864, 24.903], [4.572, 5.053, 23.385], [4.42, 10.366, 15.283], [3.156, 0.14, 18.974], [9.954, 6.704, 20.818], [9.823, 9.186, 23.086], [1.081, 1.17, 24.85], [8.073, 10.301, 23.376], [0.801, 4.079, 19.422], [2.832, 1.148, 20.798], [7.971, 4.255, 18.961], [9.826, 1.212, 22.895], [4.575, 1.17, 24.849], [2.821, 3.939, 23.092], [4.641, 10.439, 21.198], [7.845, 0.037, 21.016], [4.575, 10.3, 23.377], [10.192, 5.914, 18.948], [1.072, 3.61, 24.91], [6.333, 7.35, 15.496], [6.623, 3.049, 19.835], [6.324, 6.462, 22.9], [2.823, 7.716, 24.481], [2.444, 5.883, 15.352], [2.823, 2.463, 24.477], [6.022, 6.981, 17.461], [9.824, 2.466, 24.478], [2.01, 8.538, 14.73], [8.113, 9.864, 19.056], [1.069, 8.863, 24.904], [1.074, 5.051, 23.384], [9.392, 7.251, 17.557], [2.358, 1.623, 16.218], [2.826, 1.216, 22.889], [4.394, 3.125, 17.808], [2.762, 6.632, 20.67], [4.569, 3.61, 24.905], [6.145, 6.596, 20.824], [4.6, 9.159, 19.467], [9.827, 3.935, 23.09], [8.066, 1.173, 24.847], [5.978, 5.419, 19.189], [1.08, 6.423, 24.853], [1.072, 10.302, 23.376], [6.483, 8.063, 19.429], [2.828, 6.466, 22.897], [2.822, 9.191, 23.095], [9.823, 6.462, 22.9], [8.075, 6.422, 24.855], [7.822, 5.931, 17.654], [4.56, 3.949, 19.61], [6.322, 1.213, 22.891], [4.575, 8.86, 24.903], [6.324, 7.714, 24.482], [1.267, 10.487, 21.186], [1.119, 7.805, 20.899], [9.824, 7.718, 24.479], [9.435, 6.744, 15.65], [4.526, 5.283, 21.273], [6.322, 2.465, 24.475], [8.076, 5.052, 23.382], [4.574, 6.42, 24.859], [2.881, 7.991, 19.023], [4.458, 7.781, 20.984], [9.774, 0.293, 18.412], [7.725, 6.0, 14.534], [4.915, 8.807, 17.414], [10.367, 8.519, 14.768], [6.992, 0.061, 13.353], [7.517, 2.63, 12.132], [1.991, 2.629, 19.922], [2.395, 0.228, 14.493], [9.348, 8.306, 19.594], [9.498, 3.486, 19.887], [6.595, 1.418, 16.11], [4.33, 6.081, 17.164], [9.724, 1.868, 13.129], [5.845, 1.199, 11.715], [8.258, 3.024, 17.425], [0.995, 9.373, 19.312], [1.015, 5.288, 21.21], [4.473, 2.456, 20.921], [1.677, 2.408, 10.435], [2.328, 6.682, 13.307], [6.444, 9.663, 15.436], [2.851, 4.307, 16.752], [1.488, 1.361, 12.799], [0.645, 8.281, 17.202], [7.025, 4.09, 15.278], [0.002, 1.68, 16.745], [4.375, 1.058, 17.142], [0.869, 3.66, 17.459], [8.314, 8.334, 13.688], [2.859, 7.688, 16.649]]}, "structure_after_r2SCAN": {"cell_angstrom": [10.5, 10.5, 30.0], "elements": "O Si O Si O O O O O O Si O Si O O O O Si O Si O O O Si O O Si O O O O Si Si Si O O Si O Si O O O O O O O Si Si Si O Si O Si Si O Si O O O O Si O Si Si O O O O O O Si O O Hf O O O O O O O Hf O O Hf O O Hf Hf Hf Hf O O O O O Hf O O O O O Hf O Hf Hf Hf O Hf O Hf Hf O O O Hf O Hf Hf O O O O Hf O O O O O O Hf O O Hf O O Hf O O Hf Hf O O O O Ho O Ho O O O Ho O O O O Ho Ho O Ho O O O Ho Ho Ho O O O Ho Ho O O Ho", "tags": "100011000101101101011011100110011111000111001110001001111000010000000100112112122211122211122211212112212121122112112112212212222112221121122211111111111111111111111111111111", "positions_angstrom": [[3.79, 2.368, 12.12], [8.499, 0.38, 6.314], [6.005, 5.307, 7.906], [9.253, 5.872, 6.849], [5.733, 4.742, 11.949], [7.006, 3.854, 9.839], [2.183, 1.842, 8.094], [8.112, 10.235, 7.757], [0.698, 2.908, 6.174], [6.319, 8.789, 8.924], [9.8, 2.844, 7.021], [9.925, 5.681, 10.451], [0.957, 1.614, 9.17], [5.594, 0.103, 7.287], [3.02, 0.235, 11.065], [9.024, 10.214, 11.801], [1.512, 9.627, 7.763], [6.336, 7.765, 10.156], [10.091, 1.973, 8.358], [9.112, 6.871, 9.71], [4.459, 4.24, 9.718], [7.318, 10.379, 5.302], [6.443, 0.814, 9.74], [4.527, 5.345, 10.951], [6.646, 8.72, 11.438], [7.854, 5.862, 6.016], [1.434, 7.113, 5.999], [8.692, 1.916, 14.932], [2.695, 8.448, 9.744], [1.994, 0.681, 5.734], [9.397, 4.352, 7.387], [10.253, 9.62, 10.828], [7.218, 2.188, 15.67], [2.421, 1.727, 11.627], [-0.015, 6.543, 12.854], [5.055, 6.799, 10.371], [5.011, 2.874, 6.099], [5.503, 6.865, 5.798], [4.252, 7.87, 5.806], [7.572, 6.719, 10.14], [3.331, 8.435, 12.405], [0.357, 0.257, 9.887], [9.069, 6.907, 8.112], [4.816, 9.271, 5.09], [9.652, 8.347, 10.1], [1.005, 9.14, 11.753], [7.171, 4.13, 11.46], [2.5, 8.381, 8.155], [2.096, 2.129, 6.49], [8.59, 2.023, 6.291], [2.609, 9.156, 11.209], [5.71, 4.23, 5.518], [5.738, 3.947, 8.782], [9.828, 5.286, 12.067], [8.153, 5.193, 12.288], [7.619, 9.501, 12.453], [10.288, 3.819, 12.49], [1.685, 7.072, 7.619], [0.053, 6.23, 5.881], [9.991, 10.393, 6.008], [1.025, 9.971, 6.233], [3.166, 5.454, 11.706], [6.66, 10.376, 8.469], [6.28, 5.552, 6.305], [3.852, 8.416, 7.273], [5.303, 1.534, 5.217], [3.381, 3.003, 6.065], [5.571, 2.79, 7.643], [1.128, 8.597, 5.404], [-0.102, -0.145, 14.704], [5.718, 0.02, 5.664], [2.946, 6.941, 5.314], [2.192, 4.687, 18.872], [5.597, 0.987, 20.351], [5.691, 8.845, 22.664], [7.43, 5.384, 20.684], [5.464, -0.089, 18.58], [5.688, 3.598, 22.665], [7.312, 8.377, 16.874], [7.441, 3.272, 24.476], [7.441, 8.524, 24.477], [3.939, 4.713, 22.959], [4.134, 10.18, 14.921], [2.525, -0.272, 18.562], [9.313, 6.306, 20.408], [9.189, 8.846, 22.661], [0.447, 0.83, 24.424], [7.439, 9.961, 22.951], [0.223, 3.688, 18.97], [2.174, 0.783, 20.343], [7.462, 3.934, 18.595], [9.193, 0.872, 22.47], [3.941, 0.83, 24.423], [2.187, 3.6, 22.666], [4.005, 10.108, 20.795], [7.202, -0.293, 20.576], [3.941, 9.96, 22.952], [9.345, 5.45, 18.524], [0.438, 3.27, 24.484], [5.714, 6.955, 15.09], [6.066, 2.738, 19.477], [5.69, 6.123, 22.474], [2.189, 7.376, 24.055], [1.98, 5.486, 15.014], [2.189, 2.123, 24.051], [5.405, 6.64, 17.08], [9.19, 2.126, 24.052], [1.743, 8.215, 14.657], [7.511, 9.512, 18.646], [0.435, 8.523, 24.478], [0.44, 4.711, 22.958], [8.735, 6.86, 17.126], [2.008, 1.325, 15.88], [2.192, 0.876, 22.464], [3.925, 2.763, 17.344], [2.142, 6.238, 20.296], [3.936, 3.27, 24.479], [5.548, 6.272, 20.436], [3.962, 8.79, 19.1], [9.193, 3.595, 22.665], [7.433, 0.833, 24.421], [5.535, 5.126, 18.78], [0.446, 6.083, 24.428], [0.438, 9.962, 22.95], [5.879, 7.748, 19.059], [2.194, 6.126, 22.471], [2.188, 8.851, 22.669], [9.189, 6.122, 22.474], [7.442, 6.082, 24.429], [7.173, 5.484, 16.947], [4.071, 3.678, 19.08], [5.688, 0.873, 22.465], [3.941, 8.52, 24.477], [5.691, 7.374, 24.056], [0.659, 10.075, 20.79], [0.468, 7.399, 20.494], [9.19, 7.378, 24.053], [8.894, 6.399, 15.222], [3.966, 4.931, 20.834], [5.688, 2.125, 24.049], [7.442, 4.712, 22.956], [3.94, 6.08, 24.433], [2.233, 7.588, 18.704], [3.84, 7.422, 20.606], [9.219, -0.152, 18.007], [7.098, 5.417, 14.547], [4.209, 8.365, 17.058], [10.052, 8.146, 14.539], [6.663, 0.162, 13.066], [7.519, 2.66, 12.04], [1.108, 2.02, 19.332], [2.101, -0.164, 14.202], [8.708, 7.923, 19.2], [8.936, 3.122, 19.547], [6.376, 0.808, 15.94], [3.802, 5.584, 16.878], [9.586, 1.843, 12.978], [5.683, 1.443, 11.633], [7.754, 2.67, 17.137], [0.354, 8.964, 18.954], [0.379, 4.908, 20.768], [3.782, 2.122, 20.295], [1.561, 2.431, 10.425], [2.182, 6.583, 13.173], [6.094, 9.274, 14.997], [2.32, 3.7, 16.158], [1.315, 1.379, 12.763], [0.026, 7.814, 16.859], [6.493, 3.384, 14.883], [-0.298, 1.214, 16.451], [4.012, 0.66, 16.814], [0.355, 3.334, 16.986], [7.99, 8.608, 13.731], [2.254, 7.142, 16.481]]}, "notes_on_the_results": {"known_limit": "Where our DFT code holds a lanthanide's 4f shell in the core, it uses pslibrary's PAW files with an added f projector. That projector was set by agreement with VASP, so a repeat in VASP isn't wholly independent. "}, "run_times": ["melt and quench of 2 cells with the learned potential PET-MAD, 64 runs (174 atoms): 2,765 to 5,926 s each on 4 vCPUs (AMD EPYC, Intel Xeon).", "r²SCAN relaxation in our DFT code, 128 runs (174 atoms): 174 to 1,104 s each on 16 vCPUs (AMD EPYC, Intel Xeon).", "HSE06 single point in our DFT code, 4 runs (174 atoms): 585 to 1,023 s each on 16 vCPUs (AMD EPYC, Intel Xeon)."]}